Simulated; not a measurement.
{"formula": "Y2Fe17C2", "space_group": "C2/m", "property": "electric field gradients and quadrupole couplings", "method": {"name": "r²SCAN", "program": "dft", "known_error": "In our tests on 74 crystals, none a known magnet or with a U, 83 quadrupole couplings lay typically 10% from the measured ones, but small ones can be far off, and in four salts with nearly degenerate d orbitals Fe's Mössbauer splittings were mostly 1.6 to 3 times too large."}, "notes": ["The gradients are for atoms at rest. Vzz is the tensor's principal value of largest size. A site's number counts its element's sites in the structure's order.", "The gradients are those of the magnetic state, whose order, uneven filling of the orbitals or slight distortion can give a site a gradient or an asymmetry that the structure's symmetry forbids. Where it makes a site's atoms differ, the largest is given.", "The remaining notes are on the crystal's structure and ground state.", "r²SCAN puts the magnetic metals Cr, Fe and Co too low in energy beside many of their compounds, so one that has been made can seem unstable, most of all where that element is among its competing phases.", "r²SCAN can give a metal moments that are too large, or that the real one lacks, and can choose the wrong order."], "values": {"sites": {"Y": {"Vzz_1e21_V_per_m2": 6.44, "asymmetry": 0.7}, "Fe1": {"Vzz_1e21_V_per_m2": 5.65, "asymmetry": 0.23}, "Fe2": {"Vzz_1e21_V_per_m2": 4.75, "asymmetry": 0.39}, "Fe3": {"Vzz_1e21_V_per_m2": 4.75, "asymmetry": 0.65}, "Fe4": {"Vzz_1e21_V_per_m2": 0.2, "asymmetry": 0.48}, "Fe5": {"Vzz_1e21_V_per_m2": -6.21, "asymmetry": 0.43}, "Fe6": {"Vzz_1e21_V_per_m2": 5.57, "asymmetry": 0.28}, "Fe7": {"Vzz_1e21_V_per_m2": -2.07, "asymmetry": 0.79}, "C": {"Vzz_1e21_V_per_m2": 0.82, "asymmetry": 0.37, "Vzz_axis": "at 90° to its shortest bond (to Fe)"}}}, "structure": {"cell": {"a": 9.693, "b": 8.642, "c": 6.513, "beta": 98.36}, "sites": [["Y", "4i", 0.343, 0, 0.1611], ["Fe", "2a", 0, 0, 0], ["Fe", "4f", 0.25, 0.25, 0.5], ["Fe", "4h", 0, 0.292, 0.5], ["Fe", "4i", 0.0968, 0, 0.4047], ["Fe", "4i", 0.3445, 0, 0.6462], ["Fe", "8j", 0.0973, 0.2457, 0.1581], ["Fe", "8j", 0.1415, 0.1429, 0.782], ["C", "4e", 0.25, 0.25, 0]], "relaxed_in": "r²SCAN", "starting_structure": "a calculated one from the Materials Project"}, "ground_state": {"method": "r²SCAN", "program": "dft", "energy_above_hull_meV_per_atom": 50, "magnetic_order": "ferromagnetic"}, "notes_on_the_results": {"notes": ["By Löwdin's projections, C's p orbital along the axis of Vzz holds 1.20 electrons, and the two across it 1.19 each on average. These counts move charge from anions to cations, so they compare only between sites with like neighbours, and to about 0.03 electron. In our tests an imbalance of under 0.2 electron followed the gradient poorly.", "At Y, Fe1, Fe2, Fe3, Fe4, Fe5, Fe6 and Fe7, a coarser mesh of k-points may change the gradient by up to a quarter, or by 0.04 × 10²¹ V/m² where it is small."]}, "run_times": {"this_property": ["r²SCAN single point with electric field gradients, 2 runs (21 atoms, spin-polarised): 71 s (336 k-points) and 8.0 min (800 k-points) on 16 vCPUs.", "r²SCAN single point (21 atoms, 336 k-points, spin-polarised): 2.8 min on 16 vCPUs (Intel Xeon).", "Together these used 3.2 vCPU-hours."]}}